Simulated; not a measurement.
{"formula": "Fe3Mo5N8", "space_group": "C2/m", "property": "electric field gradients and quadrupole couplings", "method": {"name": "r²SCAN", "program": "dft", "known_error": "In our tests on 74 crystals, none a known magnet or with a U, 83 quadrupole couplings lay typically 10% from the measured ones, but small ones can be far off, and in four salts with nearly degenerate d orbitals Fe's Mössbauer splittings were mostly 1.6 to 3 times too large."}, "notes": ["The gradients are for atoms at rest. Vzz is the tensor's principal value of largest size. A coupling is the size of eQVzz/h, for the isotope's tabulated quadrupole moment Q (Stone, IAEA, INDC(NDS)-0833, 2021). A site's number counts its element's sites in the structure's order.", "The gradients are those of the magnetic state, whose order, uneven filling of the orbitals or slight distortion can give a site a gradient or an asymmetry that the structure's symmetry forbids. Where it makes a site's atoms differ, the largest is given. An NQR line leaves out the hyperfine field of that order, which would split it.", "The remaining notes are on the crystal's structure and ground state.", "r²SCAN can give a metal moments that are too large, or that the real one lacks, and can choose the wrong order."], "structure": {"cell": {"a": 22.637, "b": 2.849, "c": 4.961, "beta": 101.25}, "sites": [["Fe", "2a", 0, 0, 0], ["Fe", "4i", 0.2485, 0, 0.2111], ["Mo", "2d", 0, 0.5, 0.5], ["Mo", "4i", 0.125, 0, 0.1183], ["Mo", "4i", 0.3737, 0, 0.3869], ["N", "4i", 0.0654, 0, 0.7274], ["N", "4i", 0.1838, 0, 0.8351], ["N", "4i", 0.3155, 0, 0.6645], ["N", "4i", 0.4339, 0, 0.7666]], "relaxed_in": "r²SCAN", "starting_structure": "a calculated one from the Materials Project"}, "values": {"sites": {"Fe1": {"Vzz_1e21_V_per_m2": 1.83, "asymmetry": 0.06}, "Fe2": {"Vzz_1e21_V_per_m2": 1.92, "asymmetry": 0.7}, "Mo1": {"Vzz_1e21_V_per_m2": -1.84, "asymmetry": 0.11, "isotope": "95Mo", "quadrupole_coupling_size_MHz": 0.977, "highest_NQR_line_MHz": 0.292}, "Mo2": {"Vzz_1e21_V_per_m2": -3.01, "asymmetry": 0.32, "isotope": "95Mo", "quadrupole_coupling_size_MHz": 1.6, "highest_NQR_line_MHz": 0.472}, "Mo3": {"Vzz_1e21_V_per_m2": -2.4, "asymmetry": 0.08, "isotope": "95Mo", "quadrupole_coupling_size_MHz": 1.28, "highest_NQR_line_MHz": 0.383}, "N1": {"Vzz_1e21_V_per_m2": 0.5, "asymmetry": 0.55, "Vzz_axis": "towards a neighbouring Fe", "isotope": "14N", "quadrupole_coupling_size_MHz": 0.247, "highest_NQR_line_MHz": 0.22}, "N2": {"Vzz_1e21_V_per_m2": -0.75, "asymmetry": 0.27, "Vzz_axis": "along a", "isotope": "14N", "quadrupole_coupling_size_MHz": 0.372, "highest_NQR_line_MHz": 0.304}, "N3": {"Vzz_1e21_V_per_m2": -0.8, "asymmetry": 0.55, "Vzz_axis": "at 54° to its shortest bond (to Mo)", "isotope": "14N", "quadrupole_coupling_size_MHz": 0.396, "highest_NQR_line_MHz": 0.351}, "N4": {"Vzz_1e21_V_per_m2": 0.53, "asymmetry": 0.65, "Vzz_axis": "at 14° to its shortest bond (to Mo)", "isotope": "14N", "quadrupole_coupling_size_MHz": 0.263, "highest_NQR_line_MHz": 0.24}}}, "ground_state": {"method": "r²SCAN", "program": "dft", "energy_above_hull_meV_per_atom": 27, "magnetic_order": "antiferromagnetic"}, "notes_on_the_results": {"notes": ["By Löwdin's projections, N2's p orbital along the axis of Vzz holds 1.46 electrons, and the two across it 1.40 each on average; N3's p orbital along the axis of Vzz holds 1.46 electrons, and the two across it 1.38 each on average; N4's p orbital along the axis of Vzz holds 1.41 electrons, and the two across it 1.40 each on average. These counts move charge from anions to cations, so they compare only between sites with like neighbours, and to about 0.03 electron. In our tests an imbalance of under 0.2 electron followed the gradient poorly.", "At Fe1, Fe2, Mo1, Mo2 and Mo3, a coarser mesh of k-points may change the gradient by up to a quarter, or by 0.04 × 10²¹ V/m² where it is small."]}, "run_times": {"this_property": ["r²SCAN single point with electric field gradients, 2 runs (32 atoms, spin-polarised): 85 s (192 k-points) and 2.5 min (400 k-points) on 16 vCPUs (AMD EPYC).", "r²SCAN single point (32 atoms, 320 k-points, spin-polarised): 2.9 min on 16 vCPUs (AMD EPYC).", "Together these used 1.8 vCPU-hours."]}}